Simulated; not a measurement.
{"formula": "NdCuS2", "space_group": "P2_1/c", "property": "point defect", "of": {"defect": "Zr on Nd's site"}, "method": {"name": "HSE06 supercell at one k-point, with the atoms held where r²SCAN left them after a search in PBEsol, and corrected for its size", "program": "VASP 6.6.1, with our DFT code for the band gap and the permittivities, and pydefect 0.10.1 for the correction"}, "notes": ["Charges from +1 to −1 were calculated, in a supercell of 48 atoms whose images lie 9.7 Å apart. There, at one mean-value k-point, away from Γ, VASP relaxed eleven defect structures with PBEsol, and then, with r²SCAN, the best at each charge that the defect held. A relaxation stops, often at its first step in the second functional, once it is predicted to gain under 4 meV more in the first or 8 meV in the second, and that gain is counted. One that runs out of steps may have up to 50 meV left. The size correction (after Kumagai and Oba) uses a static permittivity of 16.0 to 19.3 by axis.", "VASP then ran HSE06 on four of the defect's structures and on the perfect cell, with the atoms held. Those are the states that were stable in r²SCAN or might become so, with any other spin that lay lowest in PBEsol but that neither of the two could hold, and the hybrid hasn't tested any other charge. The valence-band top is the perfect cell's highest level, moved by r²SCAN's step from its k-point to the true top, and the gap of 2.1 eV is HSE06's by our DFT code. The 4f electrons of Nd are held in the core, so any band edge, level or trapping that they would bring is left out.", "Where Zr has a partly filled d or f shell, its levels are less sure, since its structures and spins come from semilocal functionals, and a hybrid too can misplace such a shell.", "Only the nearest neighbours are listed, so longer bonds may be left out.", "The remaining notes are on the crystal's structure and ground state.", "Nd is calculated as trivalent, with its 4f electrons held in the core, so their moment and levels are left out. Its PAW file is pslibrary's, regenerated with an added f projector that was set by agreement with VASP.", "r²SCAN puts Cu's and Ag's filled d levels too high, so such a compound's gap is typically 0.6 to 1.1 eV too narrow, and can close."], "caution": "The crystal's structure or ground state is in some doubt; see the notes after the results.", "structure": {"cell": {"a": 6.522, "b": 7.19, "c": 6.863, "beta": 97.74}, "sites": [["Nd", "4e", 0.191, 0.0514, 0.3013], ["Cu", "4e", 0.4232, 0.6594, 0.4465], ["S", "4e", 0.0861, 0.7256, 0.4983], ["S", "4e", 0.4128, 0.1154, 0.7239]], "relaxed_in": "r²SCAN", "starting_structure": "a measured one from the Crystallography Open Database"}, "values": {"host_band_gap_eV": 2.07, "stable_charges": [1, 0], "further_charges_may_be_stable": true, "transition_levels": [{"charges": "+1/0", "above_valence_band_eV": 1.68, "below_conduction_band_eV": 0.38}]}, "ground_state": {"method": "r²SCAN", "program": "our DFT code", "energy_above_hull_meV_per_atom": 0, "magnetic_order_without_4f_moments": "none"}, "notes_on_the_results": {"notes": ["As the Fermi level rises through the gap, the defect's charge goes from +1 to 0. (+1/0) lies 1.68 eV above the valence-band top and 0.38 eV below the conduction-band bottom. No negative state was found to be stable in the gap (but no starting structure put a second electron into the first one's distortion).", "Counting from the valence-band top, the study from r²SCAN's energies, in the same gap, has (+1/0) at 1.70 eV. That study's energy at a charge of 0 isn't plain r²SCAN's, whose self-interaction tends to spread a carrier. The trapped electron's energy is taken from its orbital, as calculated in the same structure without that carrier. Not all of that study's levels are settled.", "At a charge of +1, it has 7 S at 2.63 to 3.20 Å and 3 Cu at 3.20 to 3.29 Å, where Nd had 7 S at 2.83 to 3.10 Å and 3 Cu at 3.29 to 3.39 Å. At a charge of 0, with one unpaired electron and 77% of the atoms' spin on one Zr, it has 7 S at 2.67 to 3.22 Å and 3 Cu at 3.21 to 3.28 Å, where Nd had 7 S at 2.83 to 3.10 Å and 3 Cu at 3.29 to 3.39 Å.", "With self-interaction taken out, the study in r²SCAN traps an electron 0.37 eV from the conduction-band bottom, at a charge of 0. Methods can differ by half an eV or more on such a carrier, even on one structure.", "The remaining notes are on the crystal's structure and ground state.", "Learned potentials relaxed some other structures of this formula and put them higher, and DFT didn't calculate them, so one may still be lower."], "on_the_method": {"known_error": "Twenty donors' levels were 0.13 eV from measured ones on average, but the eight deeper than 0.1 eV were 0.3 off and the worst 1.2."}}, "run_times": {"this_property": ["Our DFT code, r²SCAN single point (16 atoms, 36 k-points): 8 s on 4 vCPUs (AMD EPYC 9R45).", "Our DFT code, HSE06 single point with band energies (16 atoms, 54 k-points, bands at 1 k-point): 3.1 min on 16 vCPUs (AMD EPYC).", "Our DFT code, r²SCAN single point with band energies (16 atoms, 60 k-points, bands at 4 k-points): 22 s on 4 vCPUs (AMD EPYC).", "Our DFT code, r²SCAN DFPT Γ-point phonons, permittivity and Born charges with their ground state (16 atoms, 90 k-points, 384-point k-mesh for the field's response in a reduced basis): 13 min on 16 vCPUs (AMD EPYC).", "pydefect, finite-size charge corrections, 19 runs: 2 to 4 s each on 4 vCPUs (AMD EPYC), summing to 59 s.", "Its runs, timed or not, include those on the perfect crystal, and the semilocal search for the defect's structures."]}}